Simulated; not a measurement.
{"material": "amorphous Be₀.₈Si₀.₂O₁.₂ on GaN", "family": "amorphous insulators on GaN and silicon carbide", "design": {"channel": "GaN", "host": "Be", "guest": "Si", "share": 0.2, "nitrogen": 0}, "what": "one periodic stack of amorphous Be₀.₈Si₀.₂O₁.₂ and GaN(0001), with two interfaces", "formula": "Be52Ga120H18N120O87Si13", "method": "Quenched from the melt with the learned potential PET-MAD, and partly relaxed in r²SCAN with the channel's inner planes held. The barriers use this stack's line-up, HSE06 edges for the channel, and dielectric-dependent PBE0 edges for the vibrating glass. The channel is two mirrored halves, whose backs are capped with hydrogen and face each other across a gap.", "check_against_measurements": {"summary": "Barriers for holes were compared with 18 photoemission values from three groups, mostly of simple oxides on GaN. A change of insulator within one group's values was 0.63 eV off, against 1.03 eV for predicting no change, but among the metal oxides alone it was hardly better than predicting no change. Barriers for electrons failed the same check (1.6 eV off, no better than no change), and oxynitrides, the interface's own dipole and the other properties are unchecked.", "properties": {"barrier for holes": {"bar": "missed, with an error in a change of 0.63 eV, where 0.5 was allowed and predicting no change gives 1.03", "least_change_taken_as_resolved": "0.65 eV"}}, "failed": {"barrier for electrons": "an error in a change of 1.63 eV, against a bar of 0.50 and 1.60 for predicting no change"}}, "known_limit": "Against 12 measured cases on GaN and SiC, ten of this method's conduction edges were within about 0.8 eV, as often high as low. MgO's was about 3 eV too low, and that of an oxide of Al and Ti 1.5 eV too high. So a change in the barrier for electrons between insulators was no better than predicting none.", "caveats": ["By our own rule, a cell is partly crystallised if its cations' strongest Bragg peak is over half a perfect crystal's. Glassy ones have 0.15 to 0.4 of it, and some lie between.", "The hybrid's gaps of these glasses can miss those of real films by about 2 eV either way. Silica's is 9.9 eV against a measured 8.9 (Afanas'ev and Stesmans, 2000), and MgO's barriers on GaN are 2.3 eV for holes and 0.1 for electrons, against a measured 1.2 and 2.8 (Supardan and colleagues, 2019)."], "quench_ps": 14.1, "partly_crystallised": false, "strongest_bragg_peak_of_the_cations": 0.182, "barriers_ev": {"electrons": 3.962, "holes": 1.239}, "r2scan_gap_at_one_k_point_ev": 1.162, "largest_force_left_ev_angstrom": 0.226, "structure_from_learned_potential": {"lattice_angstrom": [[9.567, 5.524, 0.0], [-9.567, 5.524, 0.0], [0.0, 0.0, 44.375]], "sites_fractional": [["Ga", 0.9967, 0.4933, 0.6298], ["Ga", 0.161, 0.8284, 0.6357], ["Ga", 0.9993, 0.9961, 0.6279], ["Ga", 0.162, 0.3299, 0.6317], ["Ga", 0.337, 0.671, 0.626], ["Ga", 0.3341, 0.1751, 0.6336], ["Ga", 0.5019, 0.5043, 0.6306], ["Ga", 0.6678, 0.8307, 0.6286], ["Ga", 0.4993, 0.0023, 0.6384], ["Ga", 0.6574, 0.3181, 0.6299], ["Ga", 0.8292, 0.6606, 0.6302], ["Ga", 0.8282, 0.1547, 0.6328], ["N", 0.1658, 0.6651, 0.6183], ["N", 0.3292, 0.9998, 0.6222], ["N", 0.1661, 0.1674, 0.6169], ["N", 0.3288, 0.4981, 0.6178], ["N", 0.5023, 0.8352, 0.617], ["N", 0.4995, 0.3361, 0.617], ["N", 0.6684, 0.6651, 0.6156], ["N", 0.8322, 0.9968, 0.6153], ["N", 0.6654, 0.1546, 0.6171], ["N", 0.828, 0.49, 0.6175], ["N", 0.9991, 0.8262, 0.6172], ["N", 0.9939, 0.3254, 0.6183], ["Ga", 0.1659, 0.6675, 0.5732], ["Ga", 0.3334, 0.0001, 0.5758], ["Ga", 0.1675, 0.1671, 0.5732], ["Ga", 0.3327, 0.4987, 0.573], ["Ga", 0.5017, 0.8358, 0.573], ["Ga", 0.4996, 0.3333, 0.5734], ["Ga", 0.6672, 0.6666, 0.5724], ["Ga", 0.8332, 0.0004, 0.5724], ["Ga", 0.6664, 0.1637, 0.5737], ["Ga", 0.8318, 0.4982, 0.5732], ["Ga", 0.0004, 0.8322, 0.5734], ["Ga", 0.9986, 0.3311, 0.5736], ["N", 0.0, 0.5, 0.5593], ["N", 0.1667, 0.8333, 0.5593], ["N", 0.0, 0.0, 0.5593], ["N", 0.1667, 0.3333, 0.5593], ["N", 0.3333, 0.6667, 0.5593], ["N", 0.3333, 0.1667, 0.5593], ["N", 0.5, 0.5, 0.5593], ["N", 0.6667, 0.8333, 0.5593], ["N", 0.5, 0.0, 0.5593], ["N", 0.6667, 0.3333, 0.5593], ["N", 0.8333, 0.6667, 0.5593], ["N", 0.8333, 0.1667, 0.5593], ["Ga", 0.0, 0.5, 0.5152], ["Ga", 0.1667, 0.8333, 0.5152], ["Ga", 0.0, 0.0, 0.5152], ["Ga", 0.1667, 0.3333, 0.5152], ["Ga", 0.3333, 0.6667, 0.5152], ["Ga", 0.3333, 0.1667, 0.5152], ["Ga", 0.5, 0.5, 0.5152], ["Ga", 0.6667, 0.8333, 0.5152], ["Ga", 0.5, 0.0, 0.5152], ["Ga", 0.6667, 0.3333, 0.5152], ["Ga", 0.8333, 0.6667, 0.5152], ["Ga", 0.8333, 0.1667, 0.5152], ["N", 0.1667, 0.6667, 0.5008], ["N", 0.3333, 1.0, 0.5008], ["N", 0.1667, 0.1667, 0.5008], ["N", 0.3333, 0.5, 0.5008], ["N", 0.5, 0.8333, 0.5008], ["N", 0.5, 0.3333, 0.5008], ["N", 0.6667, 0.6667, 0.5008], ["N", 0.8333, 1.0, 0.5008], ["N", 0.6667, 0.1667, 0.5008], ["N", 0.8333, 0.5, 0.5008], ["N", 0.0, 0.8333, 0.5008], ["N", 1.0, 0.3333, 0.5008], ["Ga", 0.1667, 0.6667, 0.4567], ["Ga", 0.3333, 1.0, 0.4567], ["Ga", 0.1667, 0.1667, 0.4567], ["Ga", 0.3333, 0.5, 0.4567], ["Ga", 0.5, 0.8333, 0.4567], ["Ga", 0.5, 0.3333, 0.4567], ["Ga", 0.6667, 0.6667, 0.4567], ["Ga", 0.8333, 1.0, 0.4567], ["Ga", 0.6667, 0.1667, 0.4567], ["Ga", 0.8333, 0.5, 0.4567], ["Ga", 0.0, 0.8333, 0.4567], ["Ga", 1.0, 0.3333, 0.4567], ["N", 0.0, 0.5, 0.4423], ["N", 0.1667, 0.8333, 0.4423], ["N", 0.0, 0.0, 0.4423], ["N", 0.1667, 0.3333, 0.4423], ["N", 0.3333, 0.6667, 0.4423], ["N", 0.3333, 0.1667, 0.4423], ["N", 0.5, 0.5, 0.4423], ["N", 0.6667, 0.8333, 0.4423], ["N", 0.5, 0.0, 0.4423], ["N", 0.6667, 0.3333, 0.4423], ["N", 0.8333, 0.6667, 0.4423], ["N", 0.8333, 0.1667, 0.4423], ["Ga", 0.0, 0.5, 0.3982], ["Ga", 0.1667, 0.8333, 0.3982], ["Ga", 0.0, 0.0, 0.3982], ["Ga", 0.1667, 0.3333, 0.3982], ["Ga", 0.3333, 0.6667, 0.3982], ["Ga", 0.3333, 0.1667, 0.3982], ["Ga", 0.5, 0.5, 0.3982], ["Ga", 0.6667, 0.8333, 0.3982], ["Ga", 0.5, 0.0, 0.3982], ["Ga", 0.6667, 0.3333, 0.3982], ["Ga", 0.8333, 0.6667, 0.3982], ["Ga", 0.8333, 0.1667, 0.3982], ["N", 0.1667, 0.6667, 0.3837], ["N", 0.3333, 1.0, 0.3837], ["N", 0.1667, 0.1667, 0.3837], ["N", 0.3333, 0.5, 0.3837], ["N", 0.5, 0.8333, 0.3837], ["N", 0.5, 0.3333, 0.3837], ["N", 0.6667, 0.6667, 0.3837], ["N", 0.8333, 1.0, 0.3837], ["N", 0.6667, 0.1667, 0.3837], ["N", 0.8333, 0.5, 0.3837], ["N", 0.0, 0.8333, 0.3837], ["N", 1.0, 0.3333, 0.3837], ["H", 0.3333, 1.0, 0.3608], ["H", 0.1667, 0.1667, 0.3608], ["H", 0.3333, 0.5, 0.3608], ["H", 0.5, 0.8333, 0.3608], ["H", 0.6667, 0.6667, 0.3608], ["H", 0.6667, 0.1667, 0.3608], ["H", 0.8333, 0.5, 0.3608], ["H", 0.0, 0.8333, 0.3608], ["H", 1.0, 0.3333, 0.3608], ["Ga", 0.0043, 0.5045, 0.9991], ["Ga", 0.1645, 0.8371, 0.9988], ["Ga", 0.0003, 0.0037, 0.002], ["Ga", 0.1696, 0.341, 0.0001], ["Ga", 0.3349, 0.6766, 0.0002], ["Ga", 0.3356, 0.1772, 0.998], ["Ga", 0.5092, 0.5034, 0.0009], ["Ga", 0.6651, 0.8309, 0.0017], ["Ga", 0.5132, 0.0071, 0.9989], ["Ga", 0.6773, 0.3451, 0.9975], ["Ga", 0.8375, 0.6755, 0.0004], ["Ga", 0.8415, 0.1775, 0.9995], ["N", 0.1683, 0.6721, 0.0141], ["N", 0.3388, 0.0063, 0.0103], ["N", 0.1688, 0.173, 0.0142], ["N", 0.3398, 0.5084, 0.0126], ["N", 0.5013, 0.8379, 0.0156], ["N", 0.5051, 0.3327, 0.0144], ["N", 0.6712, 0.6709, 0.0165], ["N", 0.8316, 0.0032, 0.0137], ["N", 0.673, 0.1757, 0.0136], ["N", 0.84, 0.509, 0.014], ["N", 0.0046, 0.84, 0.0158], ["N", 0.0067, 0.3416, 0.0155], ["Ga", 0.1664, 0.667, 0.0582], ["Ga", 0.3343, 0.0011, 0.0569], ["Ga", 0.1676, 0.1678, 0.0584], ["Ga", 0.3346, 0.5014, 0.0579], ["Ga", 0.5, 0.8339, 0.0589], ["Ga", 0.5012, 0.3326, 0.0581], ["Ga", 0.6676, 0.6671, 0.0593], ["Ga", 0.8328, 0.0005, 0.0583], ["Ga", 0.6676, 0.1684, 0.0578], ["Ga", 0.834, 0.5008, 0.0579], ["Ga", 0.0005, 0.8334, 0.059], ["Ga", 0.0009, 0.3346, 0.0587], ["N", 0.0, 0.5, 0.073], ["N", 0.1667, 0.8333, 0.073], ["N", 0.0, 0.0, 0.073], ["N", 0.1667, 0.3333, 0.073], ["N", 0.3333, 0.6667, 0.073], ["N", 0.3333, 0.1667, 0.073], ["N", 0.5, 0.5, 0.073], ["N", 0.6667, 0.8333, 0.073], ["N", 0.5, 0.0, 0.073], ["N", 0.6667, 0.3333, 0.073], ["N", 0.8333, 0.6667, 0.073], ["N", 0.8333, 0.1667, 0.073], ["Ga", 0.0, 0.5, 0.1171], ["Ga", 0.1667, 0.8333, 0.1171], ["Ga", 0.0, 0.0, 0.1171], ["Ga", 0.1667, 0.3333, 0.1171], ["Ga", 0.3333, 0.6667, 0.1171], ["Ga", 0.3333, 0.1667, 0.1171], ["Ga", 0.5, 0.5, 0.1171], ["Ga", 0.6667, 0.8333, 0.1171], ["Ga", 0.5, 0.0, 0.1171], ["Ga", 0.6667, 0.3333, 0.1171], ["Ga", 0.8333, 0.6667, 0.1171], ["Ga", 0.8333, 0.1667, 0.1171], ["N", 0.1667, 0.6667, 0.1315], ["N", 0.3333, 1.0, 0.1315], ["N", 0.1667, 0.1667, 0.1315], ["N", 0.3333, 0.5, 0.1315], ["N", 0.5, 0.8333, 0.1315], ["N", 0.5, 0.3333, 0.1315], ["N", 0.6667, 0.6667, 0.1315], ["N", 0.8333, 1.0, 0.1315], ["N", 0.6667, 0.1667, 0.1315], ["N", 0.8333, 0.5, 0.1315], ["N", 0.0, 0.8333, 0.1315], ["N", 1.0, 0.3333, 0.1315], ["Ga", 0.1667, 0.6667, 0.1756], ["Ga", 0.3333, 1.0, 0.1756], ["Ga", 0.1667, 0.1667, 0.1756], ["Ga", 0.3333, 0.5, 0.1756], ["Ga", 0.5, 0.8333, 0.1756], ["Ga", 0.5, 0.3333, 0.1756], ["Ga", 0.6667, 0.6667, 0.1756], ["Ga", 0.8333, 1.0, 0.1756], ["Ga", 0.6667, 0.1667, 0.1756], ["Ga", 0.8333, 0.5, 0.1756], ["Ga", 0.0, 0.8333, 0.1756], ["Ga", 1.0, 0.3333, 0.1756], ["N", 0.0, 0.5, 0.19], ["N", 0.1667, 0.8333, 0.19], ["N", 0.0, 0.0, 0.19], ["N", 0.1667, 0.3333, 0.19], ["N", 0.3333, 0.6667, 0.19], ["N", 0.3333, 0.1667, 0.19], ["N", 0.5, 0.5, 0.19], ["N", 0.6667, 0.8333, 0.19], ["N", 0.5, 0.0, 0.19], ["N", 0.6667, 0.3333, 0.19], ["N", 0.8333, 0.6667, 0.19], ["N", 0.8333, 0.1667, 0.19], ["Ga", 0.0, 0.5, 0.2341], ["Ga", 0.1667, 0.8333, 0.2341], ["Ga", 0.0, 0.0, 0.2341], ["Ga", 0.1667, 0.3333, 0.2341], ["Ga", 0.3333, 0.6667, 0.2341], ["Ga", 0.3333, 0.1667, 0.2341], ["Ga", 0.5, 0.5, 0.2341], ["Ga", 0.6667, 0.8333, 0.2341], ["Ga", 0.5, 0.0, 0.2341], ["Ga", 0.6667, 0.3333, 0.2341], ["Ga", 0.8333, 0.6667, 0.2341], ["Ga", 0.8333, 0.1667, 0.2341], ["N", 0.1667, 0.6667, 0.2485], ["N", 0.3333, 1.0, 0.2485], ["N", 0.1667, 0.1667, 0.2485], ["N", 0.3333, 0.5, 0.2485], ["N", 0.5, 0.8333, 0.2485], ["N", 0.5, 0.3333, 0.2485], ["N", 0.6667, 0.6667, 0.2485], ["N", 0.8333, 1.0, 0.2485], ["N", 0.6667, 0.1667, 0.2485], ["N", 0.8333, 0.5, 0.2485], ["N", 0.0, 0.8333, 0.2485], ["N", 1.0, 0.3333, 0.2485], ["H", 0.3333, 1.0, 0.2715], ["H", 0.1667, 0.1667, 0.2715], ["H", 0.3333, 0.5, 0.2715], ["H", 0.5, 0.8333, 0.2715], ["H", 0.6667, 0.6667, 0.2715], ["H", 0.6667, 0.1667, 0.2715], ["H", 0.8333, 0.5, 0.2715], ["H", 0.0, 0.8333, 0.2715], ["H", 1.0, 0.3333, 0.2715], ["O", 0.1689, 0.1794, 0.8206], ["Be", 0.6562, 0.1446, 0.7894], ["Be", 0.4116, 0.0203, 0.799], ["O", 0.8393, 0.7105, 0.9597], ["Be", 0.6363, 0.7841, 0.7943], ["Be", 0.4906, 0.8675, 0.8311], ["Be", 0.0272, 0.3456, 0.7463], ["O", 0.4402, 0.5918, 0.8776], ["O", 0.8543, 0.946, 0.719], ["O", 0.6059, 0.413, 0.6997], ["Be", 0.7763, 0.7997, 0.7386], ["O", 0.2549, 0.6087, 0.7758], ["O", 0.852, 0.281, 0.8576], ["O", 0.3475, 0.3986, 0.7137], ["Be", 0.53, 0.6659, 0.7404], ["Be", 0.8493, 0.2659, 0.8922], ["O", 0.0939, 0.7064, 0.7596], ["O", 0.8114, 0.1019, 0.6745], ["O", 0.5693, 0.502, 0.9631], ["O", 0.605, 0.7676, 0.9616], ["Be", 0.9333, 0.6549, 0.7555], ["O", 0.8829, 0.5499, 0.9109], ["Be", 0.4699, 0.4235, 0.6912], ["O", 0.1563, 0.3357, 0.7674], ["Be", 0.8754, 0.4849, 0.9429], ["Be", 0.4515, 0.1787, 0.7532], ["Si", 0.4573, 0.0886, 0.8499], ["Be", 0.21, 0.7557, 0.9406], ["O", 0.4379, 0.5276, 0.7619], ["O", 0.7495, 0.2858, 0.7096], ["O", 0.348, 0.0802, 0.8235], ["O", 0.9977, 0.4507, 0.8121], ["O", 0.8781, 0.7703, 0.7599], ["O", 0.5805, 0.349, 0.9128], ["Be", 0.8479, 0.0504, 0.7923], ["O", 0.0828, 0.905, 0.8016], ["Si", 0.2218, 0.2749, 0.6945], ["O", 0.4505, 0.8956, 0.6727], ["O", 0.7783, 0.9058, 0.8106], ["O", 0.569, 0.2078, 0.6641], ["O", 0.1647, 0.9586, 0.7474], ["O", 0.9376, 0.0183, 0.8596], ["Be", 0.4947, 0.384, 0.9383], ["O", 0.8495, 0.7567, 0.8454], ["Be", 0.7154, 0.5259, 0.9036], ["O", 0.6588, 0.6252, 0.9146], ["Si", 0.8017, 0.8784, 0.8456], ["O", 0.4671, 0.1541, 0.7194], ["Be", 0.9773, 0.095, 0.7344], ["O", 0.9911, 0.0575, 0.7692], ["O", 0.6435, 0.6363, 0.7996], ["Be", 0.2322, 0.8603, 0.7486], ["O", 0.6555, 0.8395, 0.8618], ["O", 0.8256, 0.542, 0.7788], ["Be", 0.0415, 0.6101, 0.8983], ["O", 0.384, 0.4079, 0.9184], ["O", 0.3832, 0.0004, 0.8793], ["Be", 0.6645, 0.9572, 0.7516], ["Be", 0.0279, 0.1663, 0.8412], ["Be", 0.5185, 0.5374, 0.8959], ["O", 0.3437, 0.7447, 0.9583], ["O", 0.1371, 0.3252, 0.8565], ["O", 0.5822, 0.2487, 0.856], ["O", 0.5129, 0.8258, 0.9112], ["O", 0.3458, 0.2348, 0.7566], ["Be", 0.0825, 0.2, 0.7894], ["Si", 0.84, 0.9701, 0.6836], ["O", 0.8318, 0.6234, 0.6714], ["O", 0.8322, 0.0261, 0.9223], ["Be", 0.2676, 0.4793, 0.7826], ["O", 0.1328, 0.1479, 0.717], ["O", 0.0072, 0.984, 0.9611], ["Be", 0.1895, 0.037, 0.8258], ["O", 0.9997, 0.3457, 0.9076], ["Be", 0.1508, 0.6, 0.7517], ["Be", 0.0294, 0.956, 0.8781], ["Be", 0.7577, 0.5904, 0.85], ["O", 0.3263, 0.2596, 0.67], ["Be", 0.0134, 0.3527, 0.944], ["Be", 0.8961, 0.2865, 0.8225], ["Be", 0.0874, 0.4407, 0.693], ["Si", 0.5028, 0.7534, 0.8788], ["O", 0.8901, 0.5717, 0.7191], ["O", 0.3407, 0.8426, 0.7288], ["Be", 0.2209, 0.1101, 0.7405], ["O", 0.9827, 0.9976, 0.6681], ["O", 0.5284, 0.0203, 0.8266], ["Be", 0.7306, 0.5701, 0.703], ["Si", 0.9724, 0.6266, 0.6859], ["Be", 0.0722, 0.3996, 0.8769], ["Be", 0.488, 0.5352, 0.7955], ["Be", 0.7706, 0.6432, 0.7836], ["Be", 0.0222, 0.8236, 0.8336], ["O", 0.0127, 0.4971, 0.957], ["Be", 0.738, 0.3204, 0.8427], ["O", 0.6476, 0.807, 0.7574], ["O", 0.7232, 0.1966, 0.9135], ["O", 0.4846, 0.724, 0.7101], ["O", 0.5177, 0.1275, 0.7758], ["O", 0.1249, 0.8118, 0.9576], ["Be", 0.5896, 0.693, 0.6904], ["O", 0.3388, 0.2387, 0.9577], ["O", 0.9838, 0.9006, 0.9107], ["Si", 0.2769, 0.3315, 0.8402], ["O", 0.1214, 0.169, 0.9173], ["O", 0.3451, 0.4524, 0.8134], ["O", 0.1195, 0.9441, 0.8552], ["O", 0.0685, 0.5414, 0.8687], ["O", 0.9988, 0.4972, 0.6729], ["Be", 0.8634, 0.4209, 0.7878], ["Si", 0.5127, 0.8326, 0.9471], ["O", 0.7317, 0.3661, 0.9572], ["O", 0.3052, 0.8645, 0.7881], ["Be", 0.1408, 0.7929, 0.7951], ["O", 0.7009, 0.8291, 0.67], ["Si", 0.9746, 0.0289, 0.928], ["Be", 0.3134, 0.8428, 0.8831], ["O", 0.1925, 0.7389, 0.9062], ["Si", 0.4697, 0.8686, 0.7082], ["O", 0.8286, 0.5012, 0.8433], ["O", 0.9514, 0.1843, 0.8122], ["Si", 0.2489, 0.2923, 0.9364], ["O", 0.9176, 0.3903, 0.7579], ["O", 0.1179, 0.4933, 0.7241], ["Si", 0.593, 0.2573, 0.6994], ["O", 0.3996, 0.7935, 0.86], ["Be", 0.6631, 0.283, 0.9268], ["O", 0.1674, 0.3547, 0.9574], ["Be", 0.343, 0.3722, 0.7493], ["Be", 0.0284, 0.925, 0.7699], ["O", 0.5763, 0.9925, 0.9594], ["Be", 0.7836, 0.1553, 0.7108], ["O", 0.3814, 0.3095, 0.8602], ["O", 0.5144, 0.5519, 0.6701], ["O", 0.1065, 0.7681, 0.6754], ["O", 0.0695, 0.7095, 0.826], ["Si", 0.9945, 0.5504, 0.8378], ["Be", 0.3557, 0.7523, 0.788], ["Be", 0.5302, 0.3431, 0.8732], ["O", 0.8847, 0.2153, 0.96], ["O", 0.6343, 0.5059, 0.8702], ["O", 0.729, 0.0644, 0.776], ["O", 0.1399, 0.3432, 0.675], ["Be", 0.7762, 0.1199, 0.9354], ["O", 0.6274, 0.9968, 0.7201], ["O", 0.4937, 0.7821, 0.8039], ["Be", 0.6765, 0.6518, 0.9483], ["Be", 0.9888, 0.8289, 0.9463], ["Be", 0.8529, 0.4113, 0.7306], ["O", 0.7551, 0.2808, 0.8075], ["O", 0.9323, 0.2064, 0.7261], ["O", 0.676, 0.6644, 0.717]]}, "structure_after_r2scan": {"lattice_angstrom": [[9.567, 5.524, 0.0], [-9.567, 5.524, 0.0], [0.0, 0.0, 44.375]], "sites_fractional": [["Ga", 0.996, 0.4928, 0.6307], ["Ga", 0.1602, 0.8276, 0.6364], ["Ga", 0.9991, 0.9964, 0.6287], ["Ga", 0.1619, 0.3301, 0.6327], ["Ga", 0.3366, 0.6714, 0.6272], ["Ga", 0.3331, 0.1749, 0.6341], ["Ga", 0.5015, 0.5048, 0.6309], ["Ga", 0.668, 0.8309, 0.6293], ["Ga", 0.4984, 0.0016, 0.6389], ["Ga", 0.6564, 0.3176, 0.6305], ["Ga", 0.8286, 0.6603, 0.6308], ["Ga", 0.8275, 0.1544, 0.6334], ["N", 0.1649, 0.6646, 0.6186], ["N", 0.3286, 0.9996, 0.6225], ["N", 0.1654, 0.1677, 0.6171], ["N", 0.328, 0.4982, 0.6182], ["N", 0.5023, 0.8348, 0.6173], ["N", 0.4988, 0.3359, 0.6172], ["N", 0.6685, 0.6655, 0.6158], ["N", 0.8321, 0.9971, 0.6155], ["N", 0.6648, 0.1546, 0.6174], ["N", 0.8274, 0.4896, 0.6178], ["N", 0.9985, 0.8265, 0.6177], ["N", 0.994, 0.3256, 0.6187], ["Ga", 0.166, 0.6674, 0.5736], ["Ga", 0.3331, 0.0, 0.5761], ["Ga", 0.1674, 0.1673, 0.5736], ["Ga", 0.3325, 0.4989, 0.5734], ["Ga", 0.5017, 0.8356, 0.5735], ["Ga", 0.4996, 0.3334, 0.5736], ["Ga", 0.6674, 0.6668, 0.5727], ["Ga", 0.8332, 0.0005, 0.5728], ["Ga", 0.6664, 0.1637, 0.5741], ["Ga", 0.8318, 0.4982, 0.5736], ["Ga", 0.0003, 0.8322, 0.5738], ["Ga", 0.9986, 0.3311, 0.5741], ["N", 0.0, 0.5, 0.5593], ["N", 0.1667, 0.8333, 0.5593], ["N", 0.0, 0.0, 0.5593], ["N", 0.1667, 0.3333, 0.5593], ["N", 0.3333, 0.6667, 0.5593], ["N", 0.3333, 0.1667, 0.5593], ["N", 0.5, 0.5, 0.5593], ["N", 0.6667, 0.8333, 0.5593], ["N", 0.5, 0.0, 0.5593], ["N", 0.6667, 0.3333, 0.5593], ["N", 0.8333, 0.6667, 0.5593], ["N", 0.8333, 0.1667, 0.5593], ["Ga", 0.0, 0.5, 0.5152], ["Ga", 0.1667, 0.8333, 0.5152], ["Ga", 0.0, 0.0, 0.5152], ["Ga", 0.1667, 0.3333, 0.5152], ["Ga", 0.3333, 0.6667, 0.5152], ["Ga", 0.3333, 0.1667, 0.5152], ["Ga", 0.5, 0.5, 0.5152], ["Ga", 0.6667, 0.8333, 0.5152], ["Ga", 0.5, 0.0, 0.5152], ["Ga", 0.6667, 0.3333, 0.5152], ["Ga", 0.8333, 0.6667, 0.5152], ["Ga", 0.8333, 0.1667, 0.5152], ["N", 0.1667, 0.6667, 0.5008], ["N", 0.3333, 1.0, 0.5008], ["N", 0.1667, 0.1667, 0.5008], ["N", 0.3333, 0.5, 0.5008], ["N", 0.5, 0.8333, 0.5008], ["N", 0.5, 0.3333, 0.5008], ["N", 0.6667, 0.6667, 0.5008], ["N", 0.8333, 1.0, 0.5008], ["N", 0.6667, 0.1667, 0.5008], ["N", 0.8333, 0.5, 0.5008], ["N", 0.0, 0.8333, 0.5008], ["N", 1.0, 0.3333, 0.5008], ["Ga", 0.1667, 0.6667, 0.4567], ["Ga", 0.3333, 1.0, 0.4567], ["Ga", 0.1667, 0.1667, 0.4567], ["Ga", 0.3333, 0.5, 0.4567], ["Ga", 0.5, 0.8333, 0.4567], ["Ga", 0.5, 0.3333, 0.4567], ["Ga", 0.6667, 0.6667, 0.4567], ["Ga", 0.8333, 1.0, 0.4567], ["Ga", 0.6667, 0.1667, 0.4567], ["Ga", 0.8333, 0.5, 0.4567], ["Ga", 0.0, 0.8333, 0.4567], ["Ga", 1.0, 0.3333, 0.4567], ["N", 0.0, 0.5, 0.4423], ["N", 0.1667, 0.8333, 0.4423], ["N", 0.0, 0.0, 0.4423], ["N", 0.1667, 0.3333, 0.4423], ["N", 0.3333, 0.6667, 0.4423], ["N", 0.3333, 0.1667, 0.4423], ["N", 0.5, 0.5, 0.4423], ["N", 0.6667, 0.8333, 0.4423], ["N", 0.5, 0.0, 0.4423], ["N", 0.6667, 0.3333, 0.4423], ["N", 0.8333, 0.6667, 0.4423], ["N", 0.8333, 0.1667, 0.4423], ["Ga", 0.0, 0.5, 0.3982], ["Ga", 0.1667, 0.8333, 0.3982], ["Ga", 0.0, 0.0, 0.3982], ["Ga", 0.1667, 0.3333, 0.3982], ["Ga", 0.3333, 0.6667, 0.3982], ["Ga", 0.3333, 0.1667, 0.3982], ["Ga", 0.5, 0.5, 0.3982], ["Ga", 0.6667, 0.8333, 0.3982], ["Ga", 0.5, 0.0, 0.3982], ["Ga", 0.6667, 0.3333, 0.3982], ["Ga", 0.8333, 0.6667, 0.3982], ["Ga", 0.8333, 0.1667, 0.3982], ["N", 0.1667, 0.6667, 0.3837], ["N", 0.3333, 1.0, 0.3837], ["N", 0.1667, 0.1667, 0.3837], ["N", 0.3333, 0.5, 0.3837], ["N", 0.5, 0.8333, 0.3837], ["N", 0.5, 0.3333, 0.3837], ["N", 0.6667, 0.6667, 0.3837], ["N", 0.8333, 1.0, 0.3837], ["N", 0.6667, 0.1667, 0.3837], ["N", 0.8333, 0.5, 0.3837], ["N", 0.0, 0.8333, 0.3837], ["N", 1.0, 0.3333, 0.3837], ["H", 0.3333, 1.0, 0.3608], ["H", 0.1667, 0.1667, 0.3608], ["H", 0.3333, 0.5, 0.3608], ["H", 0.5, 0.8333, 0.3608], ["H", 0.6667, 0.6667, 0.3608], ["H", 0.6667, 0.1667, 0.3608], ["H", 0.8333, 0.5, 0.3608], ["H", 0.0, 0.8333, 0.3608], ["H", 1.0, 0.3333, 0.3608], ["Ga", 0.003, 0.5022, 0.9998], ["Ga", 0.1634, 0.836, 0.9993], ["Ga", 0.9991, 0.0028, 0.0025], ["Ga", 0.167, 0.3376, 0.0009], ["Ga", 0.3339, 0.676, 0.0005], ["Ga", 0.3318, 0.1736, 0.9988], ["Ga", 0.5071, 0.502, 0.9999], ["Ga", 0.6635, 0.8299, 0.0019], ["Ga", 0.5119, 0.0068, 0.9995], ["Ga", 0.6751, 0.3433, 0.9977], ["Ga", 0.8364, 0.6742, 0.0012], ["Ga", 0.839, 0.1752, 0.0003], ["N", 0.1671, 0.6709, 0.0143], ["N", 0.3378, 0.0047, 0.0111], ["N", 0.1663, 0.1708, 0.0153], ["N", 0.3382, 0.5072, 0.0125], ["N", 0.5004, 0.8372, 0.0158], ["N", 0.5035, 0.3327, 0.0141], ["N", 0.6687, 0.6687, 0.0163], ["N", 0.8299, 0.0015, 0.0141], ["N", 0.6714, 0.1751, 0.014], ["N", 0.8385, 0.5071, 0.0142], ["N", 0.0035, 0.8391, 0.0162], ["N", 0.0048, 0.3395, 0.016], ["Ga", 0.1662, 0.6669, 0.0582], ["Ga", 0.3341, 0.0009, 0.057], ["Ga", 0.167, 0.1674, 0.0587], ["Ga", 0.3345, 0.5014, 0.0577], ["Ga", 0.4999, 0.8339, 0.059], ["Ga", 0.5011, 0.3329, 0.0578], ["Ga", 0.6671, 0.6667, 0.0591], ["Ga", 0.8325, 0.0003, 0.0583], ["Ga", 0.6672, 0.1684, 0.0579], ["Ga", 0.8337, 0.5006, 0.058], ["Ga", 0.0003, 0.8334, 0.0591], ["Ga", 0.0007, 0.3343, 0.0589], ["N", 0.0, 0.5, 0.073], ["N", 0.1667, 0.8333, 0.073], ["N", 0.0, 0.0, 0.073], ["N", 0.1667, 0.3333, 0.073], ["N", 0.3333, 0.6667, 0.073], ["N", 0.3333, 0.1667, 0.073], ["N", 0.5, 0.5, 0.073], ["N", 0.6667, 0.8333, 0.073], ["N", 0.5, 0.0, 0.073], ["N", 0.6667, 0.3333, 0.073], ["N", 0.8333, 0.6667, 0.073], ["N", 0.8333, 0.1667, 0.073], ["Ga", 0.0, 0.5, 0.1171], ["Ga", 0.1667, 0.8333, 0.1171], ["Ga", 0.0, 0.0, 0.1171], ["Ga", 0.1667, 0.3333, 0.1171], ["Ga", 0.3333, 0.6667, 0.1171], ["Ga", 0.3333, 0.1667, 0.1171], ["Ga", 0.5, 0.5, 0.1171], ["Ga", 0.6667, 0.8333, 0.1171], ["Ga", 0.5, 0.0, 0.1171], ["Ga", 0.6667, 0.3333, 0.1171], ["Ga", 0.8333, 0.6667, 0.1171], ["Ga", 0.8333, 0.1667, 0.1171], ["N", 0.1667, 0.6667, 0.1315], ["N", 0.3333, 1.0, 0.1315], ["N", 0.1667, 0.1667, 0.1315], ["N", 0.3333, 0.5, 0.1315], ["N", 0.5, 0.8333, 0.1315], ["N", 0.5, 0.3333, 0.1315], ["N", 0.6667, 0.6667, 0.1315], ["N", 0.8333, 1.0, 0.1315], ["N", 0.6667, 0.1667, 0.1315], ["N", 0.8333, 0.5, 0.1315], ["N", 0.0, 0.8333, 0.1315], ["N", 1.0, 0.3333, 0.1315], ["Ga", 0.1667, 0.6667, 0.1756], ["Ga", 0.3333, 1.0, 0.1756], ["Ga", 0.1667, 0.1667, 0.1756], ["Ga", 0.3333, 0.5, 0.1756], ["Ga", 0.5, 0.8333, 0.1756], ["Ga", 0.5, 0.3333, 0.1756], ["Ga", 0.6667, 0.6667, 0.1756], ["Ga", 0.8333, 1.0, 0.1756], ["Ga", 0.6667, 0.1667, 0.1756], ["Ga", 0.8333, 0.5, 0.1756], ["Ga", 0.0, 0.8333, 0.1756], ["Ga", 1.0, 0.3333, 0.1756], ["N", 0.0, 0.5, 0.19], ["N", 0.1667, 0.8333, 0.19], ["N", 0.0, 0.0, 0.19], ["N", 0.1667, 0.3333, 0.19], ["N", 0.3333, 0.6667, 0.19], ["N", 0.3333, 0.1667, 0.19], ["N", 0.5, 0.5, 0.19], ["N", 0.6667, 0.8333, 0.19], ["N", 0.5, 0.0, 0.19], ["N", 0.6667, 0.3333, 0.19], ["N", 0.8333, 0.6667, 0.19], ["N", 0.8333, 0.1667, 0.19], ["Ga", 0.0, 0.5, 0.2341], ["Ga", 0.1667, 0.8333, 0.2341], ["Ga", 0.0, 0.0, 0.2341], ["Ga", 0.1667, 0.3333, 0.2341], ["Ga", 0.3333, 0.6667, 0.2341], ["Ga", 0.3333, 0.1667, 0.2341], ["Ga", 0.5, 0.5, 0.2341], ["Ga", 0.6667, 0.8333, 0.2341], ["Ga", 0.5, 0.0, 0.2341], ["Ga", 0.6667, 0.3333, 0.2341], ["Ga", 0.8333, 0.6667, 0.2341], ["Ga", 0.8333, 0.1667, 0.2341], ["N", 0.1667, 0.6667, 0.2485], ["N", 0.3333, 1.0, 0.2485], ["N", 0.1667, 0.1667, 0.2485], ["N", 0.3333, 0.5, 0.2485], ["N", 0.5, 0.8333, 0.2485], ["N", 0.5, 0.3333, 0.2485], ["N", 0.6667, 0.6667, 0.2485], ["N", 0.8333, 1.0, 0.2485], ["N", 0.6667, 0.1667, 0.2485], ["N", 0.8333, 0.5, 0.2485], ["N", 0.0, 0.8333, 0.2485], ["N", 1.0, 0.3333, 0.2485], ["H", 0.3333, 1.0, 0.2715], ["H", 0.1667, 0.1667, 0.2715], ["H", 0.3333, 0.5, 0.2715], ["H", 0.5, 0.8333, 0.2715], ["H", 0.6667, 0.6667, 0.2715], ["H", 0.6667, 0.1667, 0.2715], ["H", 0.8333, 0.5, 0.2715], ["H", 0.0, 0.8333, 0.2715], ["H", 1.0, 0.3333, 0.2715], ["O", 0.1672, 0.1777, 0.8218], ["Be", 0.6556, 0.1459, 0.7905], ["Be", 0.412, 0.0203, 0.8], ["O", 0.8378, 0.7084, 0.9607], ["Be", 0.6365, 0.7831, 0.7954], ["Be", 0.4867, 0.8673, 0.8311], ["Be", 0.0158, 0.3401, 0.7488], ["O", 0.4571, 0.6008, 0.8788], ["O", 0.856, 0.9472, 0.7196], ["O", 0.6056, 0.4145, 0.7005], ["Be", 0.7797, 0.8021, 0.7394], ["O", 0.255, 0.6067, 0.7764], ["O", 0.8487, 0.2763, 0.8588], ["O", 0.3513, 0.4003, 0.7138], ["Be", 0.5367, 0.6686, 0.7409], ["Be", 0.8457, 0.2617, 0.8933], ["O", 0.0944, 0.7066, 0.7608], ["O", 0.81, 0.1025, 0.6751], ["O", 0.5636, 0.5054, 0.9615], ["O", 0.6036, 0.7686, 0.9617], ["Be", 0.9338, 0.6563, 0.7575], ["O", 0.8851, 0.5452, 0.9117], ["Be", 0.4713, 0.4254, 0.6909], ["O", 0.1307, 0.3319, 0.7713], ["Be", 0.8743, 0.4772, 0.9436], ["Be", 0.4516, 0.1769, 0.7539], ["Si", 0.4591, 0.0912, 0.8509], ["Be", 0.2125, 0.7607, 0.941], ["O", 0.4542, 0.5308, 0.7613], ["O", 0.7489, 0.2868, 0.7102], ["O", 0.3492, 0.0812, 0.8245], ["O", 0.001, 0.4477, 0.8133], ["O", 0.8785, 0.7711, 0.7611], ["O", 0.583, 0.3587, 0.9116], ["Be", 0.8412, 0.0476, 0.7946], ["O", 0.0839, 0.9035, 0.803], ["Si", 0.2224, 0.2756, 0.6954], ["O", 0.4498, 0.8948, 0.6734], ["O", 0.7774, 0.9038, 0.812], ["O", 0.569, 0.2097, 0.6648], ["O", 0.1692, 0.9627, 0.7489], ["O", 0.9395, 0.0173, 0.8613], ["Be", 0.4932, 0.403, 0.9341], ["O", 0.8549, 0.7589, 0.8459], ["Be", 0.7282, 0.526, 0.9044], ["O", 0.6794, 0.6345, 0.9139], ["Si", 0.8045, 0.8793, 0.8467], ["O", 0.4679, 0.155, 0.72], ["Be", 0.9757, 0.0959, 0.7359], ["O", 0.9913, 0.0559, 0.7703], ["O", 0.6414, 0.6357, 0.8017], ["Be", 0.2318, 0.8607, 0.7495], ["O", 0.661, 0.8437, 0.8638], ["O", 0.8271, 0.5457, 0.7811], ["Be", 0.0442, 0.6077, 0.8991], ["O", 0.3618, 0.3941, 0.9197], ["O", 0.3868, 0.0032, 0.8804], ["Be", 0.6648, 0.9576, 0.7527], ["Be", 0.0273, 0.1638, 0.8429], ["Be", 0.5778, 0.5827, 0.8876], ["O", 0.3435, 0.7483, 0.959], ["O", 0.137, 0.3227, 0.8579], ["O", 0.5835, 0.2517, 0.8569], ["O", 0.5085, 0.8299, 0.9115], ["O", 0.3502, 0.2387, 0.7576], ["Be", 0.0733, 0.1956, 0.791], ["Si", 0.841, 0.9725, 0.6843], ["O", 0.831, 0.6224, 0.6719], ["O", 0.8193, 0.0169, 0.9236], ["Be", 0.2392, 0.4677, 0.7867], ["O", 0.1338, 0.1517, 0.7185], ["O", 0.9996, 0.9792, 0.9617], ["Be", 0.1905, 0.0372, 0.8272], ["O", 0.9952, 0.3386, 0.9088], ["Be", 0.1517, 0.6005, 0.7523], ["Be", 0.0317, 0.9554, 0.8798], ["Be", 0.7696, 0.5939, 0.8486], ["O", 0.3248, 0.2593, 0.6704], ["Be", 0.0077, 0.3423, 0.9451], ["Be", 0.8941, 0.2832, 0.8241], ["Be", 0.0836, 0.4379, 0.6942], ["Si", 0.5047, 0.7598, 0.8794], ["O", 0.889, 0.5722, 0.7198], ["O", 0.3407, 0.8424, 0.7298], ["Be", 0.2205, 0.114, 0.7423], ["O", 0.9846, 0.0028, 0.6688], ["O", 0.5296, 0.0217, 0.8278], ["Be", 0.7316, 0.5713, 0.7038], ["Si", 0.9709, 0.6253, 0.6866], ["Be", 0.0724, 0.3945, 0.8788], ["Be", 0.4847, 0.537, 0.7958], ["Be", 0.7685, 0.6443, 0.785], ["Be", 0.0268, 0.8237, 0.8352], ["O", 0.0088, 0.4891, 0.9581], ["Be", 0.7387, 0.3191, 0.8441], ["O", 0.6513, 0.8091, 0.7583], ["O", 0.7172, 0.1956, 0.9141], ["O", 0.4874, 0.726, 0.7109], ["O", 0.517, 0.1273, 0.7768], ["O", 0.123, 0.8103, 0.9582], ["Be", 0.5922, 0.6955, 0.6909], ["O", 0.3187, 0.2164, 0.9593], ["O", 0.9755, 0.8924, 0.9115], ["Si", 0.2759, 0.331, 0.8406], ["O", 0.1084, 0.157, 0.9174], ["O", 0.3381, 0.452, 0.8134], ["O", 0.123, 0.9442, 0.857], ["O", 0.0729, 0.538, 0.8701], ["O", 0.9972, 0.4961, 0.6737], ["Be", 0.8605, 0.4208, 0.7894], ["Si", 0.5117, 0.834, 0.9474], ["O", 0.7265, 0.3654, 0.9573], ["O", 0.3072, 0.8632, 0.7897], ["Be", 0.1438, 0.7933, 0.7967], ["O", 0.703, 0.8309, 0.6705], ["Si", 0.9626, 0.0199, 0.9286], ["Be", 0.3128, 0.8448, 0.8835], ["O", 0.1929, 0.7411, 0.9066], ["Si", 0.4699, 0.8688, 0.7091], ["O", 0.8369, 0.5016, 0.8444], ["O", 0.9448, 0.1771, 0.8146], ["Si", 0.236, 0.2752, 0.9379], ["O", 0.9066, 0.3862, 0.7592], ["O", 0.1108, 0.4918, 0.7253], ["Si", 0.593, 0.2588, 0.7], ["O", 0.3978, 0.7922, 0.8602], ["Be", 0.6574, 0.284, 0.9268], ["O", 0.1522, 0.3364, 0.9589], ["Be", 0.3736, 0.3831, 0.7482], ["Be", 0.0298, 0.926, 0.7715], ["O", 0.5771, 0.994, 0.96], ["Be", 0.7807, 0.1551, 0.7121], ["O", 0.3858, 0.3157, 0.8599], ["O", 0.516, 0.5544, 0.6703], ["O", 0.1047, 0.7673, 0.676], ["O", 0.0769, 0.7101, 0.8279], ["Si", 0.002, 0.5496, 0.8389], ["Be", 0.3565, 0.7508, 0.7884], ["Be", 0.5319, 0.349, 0.8733], ["O", 0.8747, 0.209, 0.9606], ["O", 0.6443, 0.5141, 0.8683], ["O", 0.7258, 0.0627, 0.7776], ["O", 0.14, 0.3443, 0.6761], ["Be", 0.7645, 0.1138, 0.9365], ["O", 0.6267, 0.9973, 0.7213], ["O", 0.4938, 0.7815, 0.8046], ["Be", 0.6802, 0.6533, 0.948], ["Be", 0.9868, 0.8263, 0.9471], ["Be", 0.8518, 0.4123, 0.7312], ["O", 0.7544, 0.281, 0.8089], ["O", 0.9271, 0.2041, 0.7275], ["O", 0.6798, 0.6677, 0.7174]]}, "definitions": "The barrier for holes is the channel's valence edge less the insulator's, and that for electrons is the insulator's conduction edge less the channel's. By our own rule, the glass's valence edge passes over one filled level for every 20 anions, which in oxides usually puts it 0.2 to 0.7 eV under the highest, and with nitrogen can put it further. Its conduction edge passes over up to as many empty levels that are spread over fewer than ten atoms.", "run_times": ["r²SCAN and HSE06 on the channel's crystal (4 atoms): 11 s on 16 vCPUs (Intel Xeon).", "melt, quench and vibrations of the glass with PET-MAD, 6 runs (143 atoms): 2,353 to 3,556 s each on 4 vCPUs (AMD EPYC).", "r²SCAN relaxation of the glass in the DFT code, 6 runs (143 atoms): 131 to 321 s each on 16 vCPUs (AMD EPYC, Intel Xeon).", "levels of the glass in the DFT code, once with HSE06 and twice with dielectric-dependent PBE0, 6 runs (143 atoms): 154 to 404 s each on 16 vCPUs (AMD EPYC, Intel Xeon).", "melt and quench of the insulator on the channel with PET-MAD, 10 runs (320 atoms): 1,354 to 3,474 s each on 16 vCPUs (AMD EPYC).", "r²SCAN relaxation of the stack in the DFT code, 10 runs (410 atoms): 277 to 821 s each on 16 vCPUs (AMD EPYC, Intel Xeon)."]}